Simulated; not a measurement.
{"formula": "CuRh2O4", "space_group": "I4_1/amd", "property": "magnetic moments under pressure", "method": {"name": "r²SCAN, from cells of slightly less and more volume with the shape and atoms relaxed, at 0 K", "program": "dft", "known_error": "In our tests of r²SCAN on three strongly magnetic metals, the net moment's fall with pressure was within 12% of the measured one in two of them, but three times too small in YFe₂, and in 29 crystals whose d ln m/d ln V was 1 or more, another meta-GGA found no magnetic order in half, and typically differed by a factor of two in the rest."}, "notes": ["The remaining notes are on the crystal's structure and ground state.", "A real form can lie above another if it is made at high pressure or temperature. DFT can also misrank two forms, as r²SCAN puts rutile above anatase, and hcp Co above bcc.", "r²SCAN binds monovalent Cu in oxides too weakly against divalent Cu and the metal, by about 0.1 eV for each Cu atom in our test against measurement. So it makes Cu₂O unstable against CuO and Cu, though the real one is stable.", "Without a U, r²SCAN can turn an insulating oxide or halide with moments into a metal.", "r²SCAN can give a metal moments that are too large, or that the real one lacks, and can choose the wrong order."], "caution": "The crystal's structure or ground state is in some doubt; see the notes after the results.", "values": {"log_moment_slope_with_log_volume": -0.01, "hydrostatic_bulk_modulus_GPa": 163}, "structure": {"origin_choice": 2, "cell": {"a": 6.155, "c": 8.045}, "sites": [["Cu", "4a", 0, 0.75, 0.125], ["Rh", "8d", 0, 0, 0.5], ["O", "16h", 0, 0.0326, 0.2473]], "relaxed_in": "r²SCAN", "starting_structure": "a measured one from the Crystallography Open Database"}, "ground_state": {"method": "r²SCAN", "program": "dft", "energy_above_hull_meV_per_atom": 19, "magnetic_order": "ferromagnetic"}, "notes_on_the_results": {"notes": ["With 2% less and more volume (steps of 0.02 in ln V), and the shape and atoms relaxed, in the same magnetic order, the pressure changes by +3.42 and −3.10 GPa, which is a bulk modulus of 163 GPa. Each 1% of volume changes a by 0.10% and c by 0.80%.", "The integral of the spin density's size, which is 0.15 μB per atom, changes by 0.00% when squeezed and by −0.02% when stretched, so d ln m/d ln V is −0.01. The net moment doesn't change.", "The remaining notes are on the crystal's structure and ground state.", "The crystal lies 19 meV per atom above another structure of this formula, one built by analogy with a form of NaRh₂O₄, in space group Pnma."]}, "run_times": {"this_property": ["r²SCAN relaxation in a fixed cell, 7 runs (14 atoms, 600 k-points, spin-polarised): from 14 s (1 step) to 27 s (4 steps) on 16 vCPUs (AMD EPYC), summing to 2.2 min."]}}